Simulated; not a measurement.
{"material": "amorphous SiO₂/largely crystalline HfO₂ with an oxide layer of 75% Sc and 25% Bi", "family": "dipole layers between amorphous silica and largely crystalline hafnia", "design": {"dopant": "Bi", "codopant": "Sc", "share": 75}, "added_cations_1e14_per_cm2": {"Bi": 1.81, "Sc": 5.44}, "method": "Learned potentials made this structure. NEP89 quenched the two films, and PET-MAD relaxed them, and then, with every mass set to 25 u, melted the middle of the stack at 5000 K, held it at 3200 K for 4.5 ps, cooled it to 1400 K in 9 ps and then to 100 K, and relaxed it. r²SCAN at 500 eV (PAW, Γ point, dipole correction) then relaxed it for up to 12 steps, towards 0.12 eV/Å. Atoms tagged 0 stayed where the potentials put them, and those tagged 2 moved as one body. The undoped stacks' and crystalline oxides' values were calculated beforehand in the DFT code, with the same PAW files. A threshold shift is the vacuum step of a blank, which is the same stack with a layer of HfO₂, less this stack's.", "check_against_measurements": "This method missed its check: for six elements, differences between mean shifts were 0.32 V off, where 0.25 was allowed and predicting no change gives 0.44. That supports a large change's direction, and not its size. The other quantities are unchecked. No measured shift was compared for Bi. Measured with Sc alone, in other stacks: −0.05 V for a whole film of its oxide, with fixed charge taken out (Adachi et al., ECS Transactions 11(4), 157, 2007).", "limits": "There is no silicon channel, gate metal or fixed charge, and the layer was put at the interface by hand. The potentials have no explicit long-range electrostatics. PET-MAD's energies favour large dipoles more than r²SCAN's do, so it probably exaggerates differences between layers. The slab's free faces can set its gap. The melt's height is fixed by an assumed volume for each oxide, which the added thickness mostly repeats.", "note": "This is one small glass. Its step scatters from glass to glass by 0.6 to 1.2 V, depending on the layer, so only the mean of many is a prediction. A state's shares are as the DFT code divides it among the atoms, and another division would give other shares.", "zero_of_the_shifts": "The blank only adds HfO₂ to HfO₂, which should shift nothing, yet its vacuum step lies 0.26 ± 0.05 V from that of the stack with no layer, for an unknown cause. So the zero of these shifts is unsure by about that much, and those from the blank were mostly more negative than the measured ones.", "threshold_shift_of_all_cells_V": {"mean": -0.292, "standard_error": 0.066, "cells": 126, "mean_from_the_stack_with_no_layer": -0.022}, "r2SCAN": {"vacuum_step_hafnia_less_silica_eV": -0.781, "slab_gap_eV": 3.173, "highest_filled_state_shares": {"O": 0.95, "Si": 0.02, "Hf": 0.02, "Sc": 0.01, "Bi": 0.0}, "lowest_empty_state_shares": {"O": 0.41, "Si": 0.01, "Hf": 0.03, "Sc": 0.05, "Bi": 0.5}, "threshold_shift_V": -0.321, "largest_force_left_eV_per_angstrom": 0.153, "dopants": {"Bi": {"effective_coordination_number": 2.79, "oxygen_bond_angstrom": 2.107, "share_of_its_oxygens_on_Si": 0.5, "share_of_its_oxygens_on_Hf": 0.5}, "Sc": {"effective_coordination_number": 4.86, "oxygen_bond_angstrom": 2.069, "share_of_its_oxygens_on_Si": 0.42, "share_of_its_oxygens_on_Hf": 0.67}}, "Si_O_Si_bridges": 41, "oxygens_on_one_Si": 15, "O_O_bonds": 0}, "structure_from_the_learned_potentials": {"cell_angstrom": [10.5, 10.5, 29.0], "elements": "O Si O Si O O Si Si O Si O Si O O O O Si O O O O Si Si O O O Si O O O O O Si O O O O Si O O O O Si O O Si Si Si O O O Si O O Si O O O O O O Si Si O O O O O Si Si Si Si O O O O O Hf O Hf O Hf O O O O Hf O O O Hf O O O Hf Hf O O O O O Hf O O O Hf O O O O O Hf Hf Hf Hf Hf Hf O O Hf O O O O Hf Hf O Hf O O Hf O Hf O O O O Hf Hf Hf O O O O O O O O Sc O Sc Bi Bi O O O O O Sc Sc Sc O Sc O", "tags": "11000111100000111010100001100110101010001001010000001100100111111111110012121112111122121221121111122122122212211212212221221212222211112212121111111111111111111111", "positions_angstrom": [[2.297, 10.275, 15.966], [6.848, 2.321, 11.282], [5.775, 4.204, 5.628], [0.482, 7.724, 6.271], [7.397, 4.171, 7.638], [2.723, 3.584, 10.036], [5.547, 10.191, 11.163], [1.085, 8.303, 12.25], [6.28, 3.608, 12.087], [7.151, 4.893, 6.191], [1.87, 5.605, 8.506], [2.647, 4.184, 8.517], [4.549, 8.046, 6.529], [10.038, 4.964, 7.502], [6.913, 2.65, 9.71], [6.251, 5.998, 11.195], [5.972, 6.982, 9.966], [0.224, 9.252, 5.727], [7.438, 7.714, 9.873], [6.677, 8.81, 7.642], [5.668, 1.245, 11.601], [1.114, 0.074, 6.179], [10.056, 5.0, 5.871], [2.691, 8.866, 8.432], [0.391, 0.531, 7.548], [1.275, 4.957, 11.822], [2.666, 4.192, 11.551], [0.072, 7.45, 7.847], [1.223, 1.496, 5.398], [10.172, 5.962, 9.995], [2.837, 3.074, 12.73], [8.544, 4.627, 5.367], [3.241, 8.692, 10.008], [0.797, 4.043, 5.391], [3.946, 5.155, 11.666], [3.434, 2.932, 5.682], [6.604, 10.086, 9.911], [5.918, 7.465, 7.16], [4.088, 4.281, 7.781], [10.306, 6.548, 5.389], [7.972, 4.722, 15.613], [8.363, 1.619, 7.732], [0.286, 5.98, 8.527], [9.895, 3.498, 10.622], [2.669, 10.062, 6.233], [5.463, 5.017, 12.211], [9.507, 0.617, 8.355], [7.537, 9.067, 8.988], [5.611, 6.534, 8.452], [2.092, 7.518, 6.219], [8.942, 9.605, 8.46], [4.738, 3.371, 6.585], [8.3, 1.853, 11.836], [9.869, 1.045, 9.865], [7.131, 2.637, 8.122], [1.788, 3.089, 7.644], [9.264, 5.33, 12.458], [5.706, 2.26, 7.355], [6.842, 6.506, 6.223], [5.452, 5.223, 13.812], [3.874, 10.121, 10.725], [9.842, 1.969, 11.197], [5.969, 8.576, 13.932], [5.951, 9.253, 12.411], [4.462, 7.938, 14.142], [4.632, 7.874, 10.247], [6.37, 9.527, 15.168], [2.039, 8.062, 10.884], [3.371, 1.011, 16.243], [10.224, 4.939, 11.255], [1.808, 2.898, 6.007], [3.081, 8.616, 6.867], [0.194, 0.314, 17.979], [2.046, 9.147, 23.629], [9.151, 5.502, 19.911], [5.547, 9.145, 23.625], [2.082, 8.074, 19.497], [0.409, 6.922, 19.455], [0.274, 5.729, 17.745], [3.798, 2.748, 23.191], [1.982, 2.826, 19.881], [3.629, 1.601, 19.549], [5.622, 5.73, 19.935], [1.607, 9.765, 12.706], [3.8, 4.217, 21.8], [7.299, 4.216, 21.809], [5.531, 4.624, 18.188], [2.056, 6.704, 23.574], [3.758, 5.932, 18.014], [0.296, 4.22, 21.813], [7.296, 2.743, 23.196], [5.635, 7.351, 16.509], [9.047, 2.767, 19.717], [9.046, 6.703, 23.581], [4.021, 7.358, 19.411], [0.335, 1.728, 19.454], [4.897, 0.623, 16.556], [2.025, 5.172, 15.465], [1.863, 5.519, 19.974], [2.05, 3.896, 23.621], [7.301, 1.491, 21.61], [5.87, 9.375, 17.145], [3.805, 6.746, 21.615], [0.289, 1.494, 21.615], [5.881, 8.265, 19.367], [5.55, 5.335, 22.097], [0.294, 9.466, 21.815], [7.3, 6.744, 21.618], [0.319, 8.289, 17.622], [3.795, 9.466, 21.808], [9.045, 3.895, 23.629], [9.017, 4.228, 18.345], [0.818, 6.769, 16.014], [3.798, 7.997, 23.202], [1.986, 9.603, 17.998], [0.296, 7.999, 23.209], [9.047, 5.336, 22.105], [2.017, 0.217, 19.946], [5.548, 1.452, 23.561], [7.297, 7.996, 23.205], [3.796, 1.491, 21.609], [9.024, 0.275, 19.966], [7.299, 9.463, 21.811], [5.548, 6.702, 23.575], [9.154, 9.526, 18.298], [0.295, 2.748, 23.199], [5.502, 0.78, 19.906], [5.548, 0.079, 22.092], [0.299, 6.746, 21.623], [9.045, 9.147, 23.633], [2.045, 0.083, 22.098], [5.544, 3.894, 23.622], [7.414, 7.044, 19.48], [7.429, 0.158, 17.931], [2.76, 1.132, 17.805], [7.833, 8.196, 17.492], [2.045, 1.456, 23.566], [9.045, 0.083, 22.099], [7.35, 1.496, 19.45], [2.05, 5.336, 22.099], [4.145, 3.332, 18.704], [9.043, 1.453, 23.572], [9.181, 8.101, 19.743], [2.53, 7.746, 16.096], [0.57, 1.696, 12.172], [3.081, 2.494, 15.638], [1.436, 7.498, 13.646], [5.15, 4.606, 16.243], [2.764, 9.105, 14.36], [9.527, 7.057, 15.2], [7.57, 6.728, 16.022], [6.41, 3.598, 14.909], [1.547, 3.326, 14.551], [10.022, 8.188, 11.962], [3.544, 0.424, 13.82], [0.292, 3.224, 17.967], [3.965, 9.035, 18.088], [7.142, 7.419, 13.937], [2.596, 0.922, 12.286], [4.109, 6.42, 15.677], [9.012, 7.094, 13.23], [7.443, 5.686, 17.968], [2.128, 4.273, 18.483], [7.05, 3.17, 18.291]]}, "structure_after_r2SCAN": {"cell_angstrom": [10.5, 10.5, 29.0], "elements": "O Si O Si O O Si Si O Si O Si O O O O Si O O O O Si Si O O O Si O O O O O Si O O O O Si O O O O Si O O Si Si Si O O O Si O O Si O O O O O O Si Si O O O O O Si Si Si Si O O O O O Hf O Hf O Hf O O O O Hf O O O Hf O O O Hf Hf O O O O O Hf O O O Hf O O O O O Hf Hf Hf Hf Hf Hf O O Hf O O O O Hf Hf O Hf O O Hf O Hf O O O O Hf Hf Hf O O O O O O O O Sc O Sc Bi Bi O O O O O Sc Sc Sc O Sc O", "tags": "11000111100000111010100001100110101010001001010000001100100111111111110012121112111122121221121111122122122212211212212221221212222211112212121111111111111111111111", "positions_angstrom": [[2.067, 10.523, 15.67], [6.815, 2.338, 11.255], [5.775, 4.204, 5.628], [0.482, 7.724, 6.271], [7.397, 4.171, 7.638], [2.744, 3.641, 10.054], [5.491, 10.283, 10.983], [1.038, 8.467, 12.095], [6.272, 3.593, 12.095], [7.151, 4.893, 6.191], [1.87, 5.605, 8.506], [2.647, 4.184, 8.517], [4.549, 8.046, 6.529], [10.038, 4.964, 7.502], [6.938, 2.705, 9.702], [6.278, 5.933, 11.092], [5.954, 6.993, 9.957], [0.224, 9.252, 5.727], [7.408, 7.761, 9.92], [6.677, 8.81, 7.642], [5.563, 1.322, 11.456], [1.114, 0.074, 6.179], [10.056, 5.0, 5.871], [2.691, 8.866, 8.432], [0.391, 0.531, 7.548], [1.278, 5.143, 11.729], [2.648, 4.318, 11.547], [0.072, 7.45, 7.847], [1.223, 1.496, 5.398], [10.1, 5.994, 9.958], [2.654, 3.207, 12.714], [8.544, 4.627, 5.367], [3.235, 8.699, 9.982], [0.797, 4.043, 5.391], [3.976, 5.199, 11.749], [3.434, 2.932, 5.682], [6.598, 10.172, 9.788], [5.918, 7.465, 7.16], [4.088, 4.281, 7.781], [10.306, 6.548, 5.389], [8.164, 4.829, 15.743], [8.363, 1.619, 7.732], [0.286, 5.98, 8.527], [9.864, 3.555, 10.706], [2.669, 10.062, 6.233], [5.53, 5.032, 12.196], [9.507, 0.617, 8.355], [7.537, 9.067, 8.988], [5.611, 6.534, 8.452], [2.092, 7.518, 6.219], [8.942, 9.605, 8.46], [4.738, 3.371, 6.585], [8.248, 1.825, 11.815], [9.866, 1.104, 9.848], [7.131, 2.637, 8.122], [1.788, 3.089, 7.644], [9.277, 5.504, 12.452], [5.706, 2.26, 7.355], [6.842, 6.506, 6.223], [5.71, 5.347, 13.746], [3.849, 10.161, 10.576], [9.783, 2.001, 11.196], [5.895, 8.728, 13.718], [5.92, 9.356, 12.203], [4.376, 8.126, 13.902], [4.607, 7.86, 10.246], [6.346, 9.726, 14.878], [2.022, 8.049, 10.818], [3.281, 1.22, 15.692], [10.204, 5.029, 11.255], [1.808, 2.898, 6.007], [3.081, 8.616, 6.867], [0.08, 0.71, 17.589], [1.918, 9.605, 23.244], [9.019, 5.948, 19.519], [5.418, 9.603, 23.24], [1.958, 8.464, 19.165], [0.26, 7.312, 19.104], [0.06, 6.101, 17.4], [3.669, 3.206, 22.806], [1.824, 3.214, 19.445], [3.491, 1.982, 19.144], [5.471, 6.199, 19.614], [1.73, 9.882, 12.48], [3.671, 4.675, 21.415], [7.17, 4.674, 21.424], [5.404, 4.99, 17.976], [1.927, 7.162, 23.188], [3.649, 6.301, 17.674], [0.168, 4.678, 21.428], [7.168, 3.201, 22.811], [5.542, 7.66, 16.244], [8.911, 3.195, 19.183], [8.918, 7.161, 23.196], [3.9, 7.765, 19.061], [0.181, 2.149, 19.033], [4.815, 0.865, 16.117], [1.865, 5.43, 15.37], [1.722, 5.921, 19.582], [1.922, 4.354, 23.236], [7.172, 1.949, 21.224], [5.765, 9.717, 16.854], [3.676, 7.203, 21.23], [0.161, 1.952, 21.23], [5.783, 8.697, 18.988], [5.421, 5.792, 21.712], [0.166, 9.924, 21.43], [7.171, 7.202, 21.233], [0.204, 8.652, 17.257], [3.667, 9.923, 21.423], [8.916, 4.353, 23.244], [8.934, 4.666, 17.804], [0.68, 7.132, 15.704], [3.67, 8.454, 22.817], [1.88, 9.991, 17.697], [0.168, 8.457, 22.824], [8.918, 5.794, 21.72], [1.872, 0.639, 19.572], [5.42, 1.91, 23.176], [7.168, 8.454, 22.82], [3.667, 1.948, 21.224], [8.915, 0.713, 19.577], [7.17, 9.921, 21.426], [5.42, 7.159, 23.19], [9.054, 9.93, 17.923], [0.167, 3.206, 22.814], [5.375, 1.171, 19.518], [5.419, 0.537, 21.707], [0.17, 7.204, 21.238], [8.916, 9.605, 23.248], [1.917, 0.541, 21.713], [5.416, 4.351, 23.237], [7.328, 7.475, 19.14], [7.329, 0.539, 17.543], [2.798, 1.369, 17.399], [7.759, 8.54, 17.157], [1.916, 1.914, 23.181], [8.917, 0.541, 21.714], [7.222, 1.889, 19.055], [1.921, 5.794, 21.714], [3.973, 3.738, 18.387], [8.914, 1.91, 23.187], [9.074, 8.561, 19.404], [2.458, 7.997, 15.843], [0.494, 1.713, 12.184], [2.936, 2.824, 15.441], [1.271, 7.708, 13.537], [5.114, 4.902, 16.032], [2.695, 9.258, 14.22], [9.362, 7.374, 14.922], [7.474, 7.044, 15.801], [6.508, 3.748, 15.004], [1.28, 3.582, 14.58], [9.985, 8.462, 11.758], [3.426, 0.772, 13.895], [0.221, 3.582, 17.448], [3.844, 9.36, 17.72], [7.042, 7.566, 13.698], [2.501, 1.175, 12.24], [4.016, 6.663, 15.53], [8.899, 7.35, 12.975], [7.267, 6.074, 17.688], [2.014, 4.665, 18.076], [6.804, 3.49, 17.884]]}, "run_times": ["melt and quench of 2 cells with the learned potential PET-MAD, 64 runs (164 atoms): 3,296 to 5,388 s each on 4 vCPUs (AMD EPYC).", "r²SCAN relaxation, 126 runs (164 atoms): 92 to 1,962 s each on 16 vCPUs (AMD EPYC, Intel Xeon).", "HSE06 single point, 4 runs (164 atoms): 405 to 858 s each on 16 vCPUs (AMD EPYC, Intel Xeon)."]}